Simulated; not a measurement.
{"formula": "Ca3Cu2In3", "space_group": "C2/m", "property": "electric field gradients and quadrupole couplings", "method": {"name": "r²SCAN", "program": "dft", "known_error": "In our tests on 74 crystals, 83 quadrupole couplings of various elements lay typically 10% from the measured ones, and within 25% four times in five, though small ones can be far off."}, "notes": ["The gradients are for atoms at rest. Vzz is the tensor's principal value of largest size. A coupling is the size of eQVzz/h, for the isotope's tabulated quadrupole moment Q (Stone, IAEA, INDC(NDS)-0833, 2021). A site's number counts its element's sites in the structure's order.", "Spin–orbit coupling is left out, which can move the gradients at and beside In. In our tests it moved some heavy elements' by next to nothing, and Bi's in Bi₂Se₃ by over half."], "values": {"sites": {"Ca1": {"Vzz_1e21_V_per_m2": 0.8, "asymmetry": 0.07, "isotope": "43Ca", "quadrupole_coupling_size_MHz": 0.788, "highest_NQR_line_MHz": 0.169}, "Ca2": {"Vzz_1e21_V_per_m2": -1.45, "asymmetry": 0.22, "isotope": "43Ca", "quadrupole_coupling_size_MHz": 1.43, "highest_NQR_line_MHz": 0.305}, "Cu": {"Vzz_1e21_V_per_m2": 6.37, "asymmetry": 0.56, "Vzz_axis": "towards a neighbouring Ca", "isotope": "63Cu", "quadrupole_coupling_size_MHz": 33.9, "highest_NQR_line_MHz": 17.8}, "In1": {"Vzz_1e21_V_per_m2": -5.74, "asymmetry": 0.45, "isotope": "115In", "quadrupole_coupling_size_MHz": 107, "highest_NQR_line_MHz": 17.5}, "In2": {"Vzz_1e21_V_per_m2": 10.3, "asymmetry": 0.63, "isotope": "115In", "quadrupole_coupling_size_MHz": 193, "highest_NQR_line_MHz": 31.1}}}, "structure": {"cell": {"a": 17.363, "b": 4.342, "c": 5.29, "beta": 100.6}, "sites": [["Ca", "2a", 0, 0, 0], ["Ca", "4i", 0.1572, 0, 0.5778], ["Cu", "4i", 0.227, 0, 0.0995], ["In", "2d", 0, 0.5, 0.5], ["In", "4i", 0.3587, 0, 0.9165]], "relaxed_in": "r²SCAN", "starting_structure": "a calculated one from the Alexandria database"}, "ground_state": {"method": "r²SCAN", "program": "dft", "energy_above_hull_meV_per_atom": 56, "magnetic_order": "none"}, "notes_on_the_results": {"notes": ["By Löwdin's projections, Cu's d orbitals hold 9.76 electrons, and dxy + dx²−y² − (dxz + dyz)/2 − dz² is −0.03, with z along the axis of Vzz. These counts move charge from anions to cations, so they compare only between sites with like neighbours, and to about 0.03 electron. A positive imbalance makes Vzz more positive, but uneven p orbitals, which aren't counted, often outweigh it.", "At Ca1, Ca2, In1 and In2, a coarser mesh of k-points may change the gradient by up to a quarter, or by 0.04 × 10²¹ V/m² where it is small."]}, "run_times": {"this_property": ["r²SCAN single point with electric field gradients, 2 runs (8 atoms): 20 s (1,080 k-points) and 32 s (2,080 k-points) on 16 vCPUs (AMD EPYC).", "r²SCAN single point (8 atoms, 480 k-points): 17 s on 16 vCPUs (AMD EPYC).", "Together these used 18 vCPU-minutes."]}}